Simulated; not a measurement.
{"formula": "MgAs4", "space_group": "P4_12_12", "property": "spin–orbit splittings at the band edges", "method": {"name": "r²SCAN with spin–orbit coupling", "program": "dft", "known_error": "In our tests on 11 semiconductors with no atom heavier than tellurium, r²SCAN's split-off energies were typically 5% under the measured ones (in Carrier and Wei, arXiv:cond-mat/0403409), while its gaps are usually too narrow, and its spin splittings have had only one test against measurement (Sakano et al., arXiv:1205.3005)."}, "notes": ["The bands, and so the gap, were made self-consistent with spin–orbit coupling, with no atom moved.", "Coordinates of k are in the reciprocal axes of the conventional cell.", "The remaining notes are on the crystal's structure and ground state.", "The gap in r²SCAN is typically 20 to 30% too narrow, by our tests."], "values": {"r²SCAN_gap_without_the_coupling_eV": 1.15, "r²SCAN_gap_with_the_coupling_eV": 1.13, "valence_top_at": "near k = (0.03, 0.01, 0.01)", "conduction_bottom_at": "near k = (0.08, 0.07, 0.01)", "valence_spin_splitting_meV": 29, "valence_spin_splitting_coefficient_α_eV_Å": 0.35, "conduction_spin_splitting_meV": 16}, "structure": {"cell": {"a": 5.435, "c": 15.895}, "sites": [["Mg", "4a", 0.1974, 0.1974, 0], ["As", "8b", 0.0205, 0.9007, 0.1251], ["As", "8b", 0.0692, 0.676, 0.7975]], "relaxed_in": "r²SCAN", "starting_structure": "a measured one from the Crystallography Open Database"}, "ground_state": {"method": "r²SCAN", "program": "dft", "energy_above_hull_meV_per_atom": 0, "magnetic_order": "none"}, "notes_on_the_results": {"notes": ["Without the coupling, neither edge is a threefold level that lies clear of the other bands, so no split-off energy is given.", "Spins at the valence edge: the band's two branches lie 29 meV apart. The edge lies 0.044 Å⁻¹ from Γ, where time reversal makes them meet, and 6.9 meV higher than the band there. Near Γ they part by 2αk, with a linear coefficient α of 0.35 eV Å across [0 0 1] and next to nothing along it. The spins point towards the point or away from it, in a radial pattern. Their component along any one axis makes up at most 50% of their squared length, with each direction of k weighted by its splitting squared. By the same measure, Rashba's pattern makes up 0%.", "Spins at the conduction edge: the band's two branches lie 16 meV apart. The edge lies 0.120 Å⁻¹ from Γ, where time reversal makes them meet, and 54 meV lower than the band there. That is more than the splitting, so the edge has been moved by something else, and no linear coefficient describes it. Close to Γ the band's branches part by 2αk, with α of 0.29 eV Å along [0 0 1] and 0.12 across it, which doesn't count as the edge's."]}, "run_times": {"this_property": ["r²SCAN+SOC single point with band energies (20 atoms, 18 k-points, with a search for the band edges over many further k-points): 1.7 min on 16 vCPUs (AMD EPYC)."]}}